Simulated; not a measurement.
{"formula": "YMgGaSn", "space_group": "Pmmm", "property": "relaxed structure and formation energy", "method": {"name": "r²SCAN", "program": "dft", "known_error": "On alloys and other crystals with few anions or none in our tests, it missed measured formation enthalpies by 0.05 eV per atom and volumes by 1.5% on average. Its competing phases and elements may have used any of our builds. Put on one zero, their energies agreed within 0.13 meV per atom in nine of ten, but about one magnetic run in fifty ended in another state."}, "notes": ["A learned potential took the relaxation's first steps, and DFT finished it. No distortion of lower symmetry was looked for, except any that an order of spins or orbitals brings, so the crystal may be unstable against one.", "The values with spin–orbit coupling rest on a further run, with no atom moved. All the others leave it out.", "The hull is built from a list of measured and predicted phases of these elements, in the same method. Most of those were relaxed by a learned potential and then loosely by DFT, which in a few left the potential's cell as it was.", "In our tests the cohesive energies of 22 transition metals missed by 0.4 eV per atom on average, and a compound carries its elements' errors in proportion.", "The states at the Fermi level are averaged over about 0.1 eV.", "Our list of phases has no other structure of this formula, so none was compared.", "r²SCAN puts grey tin, the reference for Sn, about 0.1 eV per atom too far below white tin, the metal (against the real difference in Mehl et al., arXiv:2010.07168). So a metal's formation energy can be about 0.1 eV too high for each Sn atom, as our fit to measured intermetallics also finds, with a wide scatter. That changes its energy above the hull only where elemental Sn is a competing phase."], "values": {"formation_energy_eV_per_atom": -0.511, "energy_above_hull_meV_per_atom": 94, "cohesive_energy_eV_per_atom": 3.49, "band_gap_eV": 0.0, "states_at_fermi_level_per_eV_per_atom": 0.38, "unenhanced_sommerfeld_coefficient_mJ_per_K2_per_mol_of_atoms": 0.9, "density_g_per_cm3": 5.59, "volume_Å3_per_atom": 22.42, "magnetic_order": "none", "formation_energy_with_spin_orbit_eV_per_atom": -0.511, "band_gap_with_spin_orbit_eV": 0.0, "states_at_fermi_level_with_spin_orbit_per_eV_per_atom": 0.38, "dimensions_of_bonding": 3, "is_polar": false, "nearest_neighbours_Å": {"Mg–Sn": 3.11, "Y–Ga": 3.11}, "neighbours": {"Y": "4 Ga at 3.11 Å, 4 Sn at 3.16 Å and 4 Mg at 3.23 Å [cuboctahedron]", "Mg": "4 Sn at 3.11 Å, 4 Ga at 3.16 Å and 4 Y at 3.23 Å", "Ga": "4 Y at 3.11 Å, 4 Mg at 3.16 Å and 4 Sn at 3.23 Å [cuboctahedron]", "Sn": "4 Mg at 3.11 Å, 4 Y at 3.16 Å and 4 Ga at 3.23 Å [cuboctahedron]"}, "lowest_mixture_of_other_formulas": [{"formula": "YGa2", "space_group": "P6/mmm", "share_of_atoms": 0.375, "formation_energy_eV_per_atom": -0.773, "structure_is_from": "the Materials Project"}, {"formula": "Mg2Sn", "space_group": "Fm-3m", "share_of_atoms": 0.25, "formation_energy_eV_per_atom": -0.26, "structure_is_from": "the Materials Project"}, {"formula": "YMgSn", "space_group": "I4/mmm", "share_of_atoms": 0.25, "formation_energy_eV_per_atom": -0.678, "structure_is_by_analogy": true}, {"formula": "YSn2", "space_group": "Cmcm", "share_of_atoms": 0.125, "formation_energy_eV_per_atom": -0.639, "structure_is_from": "the Materials Project"}], "energy_above_that_mixture_meV_per_atom": 94}, "structure": {"cell": {"a": 4.289, "b": 4.511, "c": 4.635}, "sites": [["Y", "1a", 0, 0, 0], ["Mg", "1g", 0, 0.5, 0.5], ["Ga", "1f", 0.5, 0.5, 0], ["Sn", "1d", 0.5, 0, 0.5]], "relaxed_in": "r²SCAN", "before_relaxation": {"source": "a calculated one from the Alexandria database", "space_group": "Pmmm", "cell": {"a": 4.331, "b": 4.53, "c": 4.631}, "sites": [["Y", "1a", 0, 0, 0], ["Mg", "1g", 0, 0.5, 0.5], ["Ga", "1f", 0.5, 0.5, 0], ["Sn", "1d", 0.5, 0, 0.5]]}}, "notes_on_the_results": {"notes": ["The formation energy is relative to hcp Y (ferromagnetic in r²SCAN, unlike the real metal; the moments lower that metal by about 40 meV per Y atom), hcp Mg, α-Ga and grey Sn.", "No lower state came from starting with parallel or opposed spins."]}, "run_times": {"relaxation_and_ground_state": ["The learned potential PET-MAD, first guess at the structure, which DFT may not use (4 atoms): 9 s on 4 vCPUs (Intel Xeon).", "r²SCAN single point, 10 runs: from 5 s (4 atoms, 360 k-points, light settings) to 15 s (8 atoms, 180 k-points, spin-polarised, light settings) on 4 vCPUs (AMD EPYC), summing to 1.7 min.", "r²SCAN relaxation (4 atoms, 384 k-points, 4 steps): 12 s on 4 vCPUs (AMD EPYC).", "r²SCAN relaxation (4 atoms, 2,376 k-points, 5 steps): 15 s on 16 vCPUs (AMD EPYC).", "r²SCAN single point with band energies (4 atoms, 490 k-points, bands at 386 k-points): 15 s on 4 vCPUs (AMD EPYC).", "r²SCAN single point with density of states (4 atoms, 1,458 k-points): 20 s on 4 vCPUs (AMD EPYC).", "r²SCAN+SOC single point with density of states (4 atoms, 1,458 k-points): 15 s on 16 vCPUs (AMD EPYC).", "Together these used 19 vCPU-minutes."]}}